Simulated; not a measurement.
{"formula": "Ni12Pt2Si7", "space_group": "P-6", "property": "electric field gradients and quadrupole couplings", "method": {"name": "r²SCAN", "program": "our DFT code", "known_error": "These runs use's own PAW data, which differ from the ground state's."}, "notes": ["The gradients are for atoms at rest. Vzz is the tensor's principal value of largest size. A coupling is the size of eQVzz/h, for the isotope's tabulated quadrupole moment Q (Stone, IAEA, INDC(NDS)-0833, 2021). A site's number counts its element's sites in the structure's order.", "Spin–orbit coupling is left out, which can move the gradients at and beside Pt. In our tests it moved some heavy elements' by next to nothing, and Bi's in Bi₂Se₃ by over half."], "caution": "Some of these results are doubtful; see the notes after them.", "values": {"sites": {"Ni1": {"Vzz_1e21_V_per_m2": 3.19, "asymmetry": 0.61, "isotope": "61Ni", "quadrupole_coupling_size_MHz": 12.5, "highest_NQR_line_MHz": 6.61}, "Ni2": {"Vzz_1e21_V_per_m2": 2.82, "asymmetry": 0.67, "isotope": "61Ni", "quadrupole_coupling_size_MHz": 11.1, "highest_NQR_line_MHz": 5.93}, "Ni3": {"Vzz_1e21_V_per_m2": 3.22, "asymmetry": 0.39, "isotope": "61Ni", "quadrupole_coupling_size_MHz": 12.6, "highest_NQR_line_MHz": 6.47}, "Ni4": {"Vzz_1e21_V_per_m2": 2.26, "asymmetry": 0.03, "isotope": "61Ni", "quadrupole_coupling_size_MHz": 8.84, "highest_NQR_line_MHz": 4.42}, "Pt1": {"Vzz_1e21_V_per_m2": -9.74, "asymmetry": 0.0, "Vzz_axis": "along c (towards a neighbouring Pt)"}, "Pt2": {"Vzz_1e21_V_per_m2": -8.14, "asymmetry": 0.0, "Vzz_axis": "along c (towards a neighbouring Pt)"}, "Si1": {"Vzz_1e21_V_per_m2": 5.39, "asymmetry": 0.0}, "Si2": {"Vzz_1e21_V_per_m2": -4.1, "asymmetry": 0.94}, "Si3": {"Vzz_1e21_V_per_m2": -4.24, "asymmetry": 0.65}}}, "structure": {"cell": {"a": 9.887, "c": 2.794}, "sites": [["Ni", "3j", 0.1154, 0.4079, 0], ["Ni", "3j", 0.4085, 0.2422, 0], ["Ni", "3k", 0.0495, 0.7884, 0.5], ["Ni", "3k", 0.5156, 0.1003, 0.5], ["Pt", "1a", 0, 0, 0], ["Pt", "1d", "1/3", "2/3", 0.5], ["Si", "1e", "2/3", "1/3", 0], ["Si", "3j", 0.0874, 0.6235, 0], ["Si", "3k", 0.2448, 0.043, 0.5]], "relaxed_in": "r²SCAN", "starting_structure": "a calculated one from the Alexandria database"}, "ground_state": {"method": "r²SCAN", "program": "our DFT code", "energy_above_hull_meV_per_atom": 57, "magnetic_order": "none"}, "notes_on_the_results": {"notes": ["By Löwdin's projections in our DFT code, Pt1's d orbitals hold 9.04 electrons, and dxy + dx²−y² − (dxz + dyz)/2 − dz² is +0.02, with z along the axis of Vzz; Pt2's d orbitals hold 9.03 electrons, and dxy + dx²−y² − (dxz + dyz)/2 − dz² is +0.02, with z along the axis of Vzz. These counts move charge from anions to cations, so they compare only between sites with like neighbours, and to about 0.03 electron. A positive imbalance makes Vzz more positive, but uneven p orbitals, which aren't counted, often outweigh it.", "The gradient at Pt1 and Pt2 is what is left of large parts that cancel.", "The gradient at Ni1, Ni2, Ni3 and Ni4 is less sure than the known error says. In our repeats of gradients over 0.3 × 10²¹ V/m² that passed our other checks, our DFT code's and VASP's sizes differed by over a quarter at 17 of 48 sites of Ni, against 4% of the sites of most other elements.", "At Ni1, Ni2, Ni3, Ni4, Si1, Si2 and Si3, a coarser mesh of k-points may change the gradient by up to a quarter, or by 0.04 × 10²¹ V/m² where it is small.", "We haven't compared a gradient at Pt1 and Pt2 with measurement, so the known error doesn't cover it.", "Where the asymmetry is near 1, Vzz's sign and axis say little."]}, "run_times": {"this_property": ["Our DFT code, r²SCAN single point with electric field gradients (21 atoms, 1,127 k-points): 73 s on 4 vCPUs (AMD EPYC).", "Our DFT code, r²SCAN single point with electric field gradients on a coarser k-mesh as a check (21 atoms, 450 k-points): 70 s on 4 vCPUs (Intel Xeon).", "Our DFT code, r²SCAN single point (21 atoms, 450 k-points): 83 s on 16 vCPUs (Intel Xeon).", "Together these used 32 vCPU-minutes."]}}